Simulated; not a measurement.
{"formula": "LaNiAgGa2", "space_group": "P4/nmm", "property": "relaxed structure and formation energy", "method": {"name": "r²SCAN", "program": "dft", "known_error": "On alloys and other crystals with few anions or none in our tests, it missed measured formation enthalpies by 0.05 eV per atom and volumes by 1.5% on average. Its competing phases and elements may have used any of our builds. Put on one zero, their energies agreed within 0.13 meV per atom in nine of ten, but about one magnetic run in fifty ended in another state."}, "notes": ["A learned potential took the relaxation's first steps, and DFT finished it. No distortion of lower symmetry was looked for, except any that an order of spins or orbitals brings, so the crystal may be unstable against one.", "The hull is built from a list of measured and predicted phases of these elements, in the same method. Most of those were relaxed by a learned potential and then loosely by DFT, which in a few left the potential's cell as it was.", "In our tests the cohesive energies of 22 transition metals missed by 0.4 eV per atom on average, and a compound carries its elements' errors in proportion.", "The states at the Fermi level are averaged over about 0.1 eV.", "A label such as Ga1 counts that element's sites, in the structure's order.", "The formation energy is relative to double hcp La, ferromagnetic fcc Ni, fcc Ag and α-Ga.", "Our list of phases has no other structure of this formula, so none was compared."], "structure": {"origin_choice": 2, "cell": {"a": 4.272, "c": 10.467}, "sites": [["La", "2c", 0.25, 0.25, 0.2694], ["Ni", "2c", 0.25, 0.25, 0.6175], ["Ag", "2a", 0.75, 0.25, 0], ["Ga", "2b", 0.75, 0.25, 0.5], ["Ga", "2c", 0.25, 0.25, 0.8432]], "relaxed_in": "r²SCAN", "before_relaxation": {"source": "a calculated one from the Open Quantum Materials Database", "space_group": "P4/nmm", "origin_choice": 2, "cell": {"a": 4.321, "c": 10.419}, "sites": [["La", "2c", 0.25, 0.25, 0.2684], ["Ni", "2c", 0.25, 0.25, 0.6152], ["Ag", "2a", 0.75, 0.25, 0], ["Ga", "2b", 0.75, 0.25, 0.5], ["Ga", "2c", 0.25, 0.25, 0.8427]]}}, "values": {"formation_energy_eV_per_atom": -0.526, "energy_above_hull_meV_per_atom": 23, "cohesive_energy_eV_per_atom": 3.95, "band_gap_eV": 0.0, "states_at_fermi_level_per_eV_per_atom": 0.62, "unenhanced_sommerfeld_coefficient_mJ_per_K2_per_mol_of_atoms": 1.46, "density_g_per_cm3": 7.73, "volume_Å3_per_atom": 19.1, "magnetic_order": "none", "dimensions_of_bonding": 3, "is_polar": false, "nearest_neighbours_Å": {"Ni–Ga": 2.36, "Ag–Ga": 2.69, "La–Ga": 3.22}, "neighbours": {"La": "8 Ga (4 at 3.22 and 4 at 3.24 Å), 4 Ni at 3.24 Å and 4 Ag at 3.54 Å", "Ni": "5 Ga (1 at 2.36 and 4 at 2.46 Å) and 4 La at 3.24 Å", "Ag": "4 Ga at 2.69 Å, 4 Ag at 3.02 Å and 4 La at 3.54 Å [distorted cuboctahedron]", "Ga1": "4 Ni at 2.46 Å, 4 Ga at 3.02 Å and 4 La at 3.22 Å", "Ga2": "1 Ni at 2.36 Å, 4 Ag at 2.69 Å and 4 La at 3.24 Å"}, "shortest_distances_of_other_pairs_Å": {"Ni–Ni": 3.9}, "lowest_mixture_of_other_formulas": [{"formula": "LaNi2Ga3", "space_group": "Cmcm", "share_of_atoms": 0.6, "formation_energy_eV_per_atom": -0.612, "structure_is_by_analogy": true}, {"formula": "La14Ag51", "space_group": "P-6", "share_of_atoms": 0.232, "formation_energy_eV_per_atom": -0.253, "structure_is_from": "the Materials Project"}, {"formula": "LaGa2", "space_group": "P6/mmm", "share_of_atoms": 0.15, "formation_energy_eV_per_atom": -0.819, "structure_is_from": "the Materials Project"}, {"formula": "Ag", "share_of_atoms": 0.018}], "energy_above_that_mixture_meV_per_atom": 23}, "notes_on_the_results": {"notes": ["No lower state came from starting with parallel or opposed spins."]}, "run_times": {"relaxation_and_ground_state": ["The learned potential PET-OMat, first guess at the structure, which DFT may not use (10 atoms): 14 s on 4 vCPUs (AMD EPYC).", "r²SCAN single point, 8 runs (10 atoms): from 9 s (192 k-points, light settings) to 27 s (192 k-points, spin-polarised, light settings) on 4 vCPUs (AMD EPYC), summing to 2.1 min.", "r²SCAN single point, 4 runs (20 atoms, spin-polarised, light settings): from 14 s (98 k-points) to 21 s (96 k-points) on 16 vCPUs (AMD EPYC), summing to 69 s.", "r²SCAN relaxation (10 atoms, 196 k-points, 5 steps): 20 s on 4 vCPUs (AMD EPYC).", "r²SCAN single point with band energies (10 atoms, 256 k-points, bands at 126 k-points): 11 s on 16 vCPUs (AMD EPYC).", "Together these used 32 vCPU-minutes."]}}